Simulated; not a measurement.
{"formula": "BaPb2SnBr8", "space_group": "P2/m", "property": "spin–orbit splittings at the band edges", "method": {"name": "r²SCAN with spin–orbit coupling", "program": "dft", "known_error": "In our tests on 11 semiconductors with no atom heavier than tellurium, r²SCAN's split-off energies were typically 5% under the measured ones (in Carrier and Wei, arXiv:cond-mat/0403409), while its gaps are usually too narrow, and its spin splittings have had only one test against measurement (Sakano et al., arXiv:1205.3005)."}, "notes": ["The bands, and so the gap, were made self-consistent with spin–orbit coupling, with no atom moved.", "The crystal has an inversion, which with time reversal keeps every level twofold, so no band's spins are split.", "Coordinates of k are in the reciprocal axes of the conventional cell.", "The remaining notes are on the crystal's structure and ground state.", "Without spin–orbit coupling, the gap in r²SCAN+rVV10 of a halide of Tl or Pb is typically about 10% too narrow.", "With spin–orbit coupling a gap in r²SCAN+rVV10 is usually too narrow, so it needn't be nearer the real one than the gap without."], "structure": {"cell": {"a": 6.975, "b": 9.168, "c": 6.97, "beta": 90.46}, "sites": [["Ba", "1a", 0, 0, 0], ["Pb", "2l", 0.5, 0.2579, 0.5], ["Sn", "1b", 0, 0.5, 0], ["Br", "2m", 0.2547, 0, 0.6214], ["Br", "2n", 0.2424, 0.5, 0.6472], ["Br", "4o", 0.259, 0.2675, 0.1396]], "relaxed_in": "r²SCAN+rVV10", "starting_structure": "a calculated one from the Alexandria database"}, "values": {"r²SCAN_gap_without_the_coupling_eV": 2.51, "r²SCAN_gap_with_the_coupling_eV": 2.05, "valence_top_at": "zone-boundary point k = (0, 0.5, 0)", "conduction_bottom_at": "near k = (0.17, 0, 0)", "valence_spin_splitting_meV": 0, "valence_spin_splitting_coefficient_α_eV_Å": 0, "conduction_spin_splitting_meV": 0, "conduction_spin_splitting_coefficient_α_eV_Å": 0}, "ground_state": {"method": "r²SCAN+rVV10", "program": "dft", "energy_above_hull_meV_per_atom": 73, "magnetic_order": "none"}, "notes_on_the_results": {"notes": ["Without the coupling, neither edge is a threefold level that lies clear of the other bands, so no split-off energy is given."]}, "run_times": {"this_property": ["r²SCAN single point, 2 runs (12 atoms): 22 s (24 k-points) and 39 s (96 k-points) on 4 vCPUs (Intel Xeon).", "r²SCAN single point with band energies, 2 runs (12 atoms, 24 k-points): 12 s (bands at 45 k-points) and 17 s (bands at 66 k-points) on 16 vCPUs (Intel Xeon).", "r²SCAN single point with band energies (12 atoms, 24 k-points, bands at 20 k-points): 29 s on 4 vCPUs (Intel Xeon).", "r²SCAN+SOC single point with band energies (12 atoms, 24 k-points, with a search for the band edges over many further k-points): 22 s on 16 vCPUs (Intel Xeon).", "Together these used 20 vCPU-minutes."]}}